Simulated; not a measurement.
{"formula": "Cu2V2O7", "space_group": "P-1", "property": "surface energy and band edges", "of": {"face": "(0 0 1)", "termination": "half a plane of Cu, with O at 0.96 Å, 2 O at 1.07 Å and V at 1.96 Å beneath it as cut"}, "method": {"name": "r²SCAN on a slab, with HSE06 for the band edges that are marked so", "program": "dft", "known_error": "Magnets with a gap are untested, and on ten faces of other crystals ionisation energies were on average 0.8 eV too low in r²SCAN and 0.4 eV off in HSE06, and up to 1.7 and 1.1 too low."}, "notes": ["The slab was started in the crystal's magnetic order, and no other was tried at the face.", "The band edges are the crystal's own, and leave out the face's states in the gap.", "The moments are sizes, for each element's outermost atoms, however deep those lie. Each is within a sphere whose radius is about 0.4 of its atom's shortest bond, so a change in that bond at the face changes the value by that alone.", "The cut leaves half of one plane on each side, and a face that ends in a whole plane can have very different values.", "The cut breaks 13.7 Cu–O (1.88 to 1.98 Å) bonds per nm², for the two new faces together.", "The slab's atoms weren't shaken in DFT, so any distortion that orders the orbitals at the face may have been missed. In our tests with a U on six faces whose ions have a choice of orbitals, shaking lowered two surface energies, by 12 and 23%.", "The slab is bare and stoichiometric. A learned potential (PET-OMat) chose its cut and starting positions, from which r²SCAN relaxed it, with its middle held. A reconstruction may have been missed.", "The remaining notes are on the crystal's structure and ground state.", "A real form can lie above another if it is made at high pressure or temperature. DFT can also misrank two forms, as r²SCAN puts rutile above anatase, and hcp Co above bcc.", "r²SCAN can choose the wrong magnetic order, or give one to a crystal that really has none."], "caution": "The crystal's structure or ground state is in some doubt; see the notes after the results.", "values": {"surface_energy_J_per_m2": 0.64, "ionisation_energy_eV": 6.95, "electron_affinity_eV": 5.67, "ionisation_energy_hse06_eV": 7.91, "electron_affinity_hse06_eV": 4.51, "gap_at_face_eV": 0.85, "empty_surface_states_below_conduction_bottom_eV": 0.43, "tensile_surface_stress_averaged_over_directions_N_per_m": -0.9, "outer_atoms_move_out_from_slab_middle_A": {"Cu": -0.83}, "moment_within_spheres_of_topmost_atoms_μB": {"Cu": 0.58}, "their_moment_within_spheres_in_the_crystal_μB": {"Cu": 0.66}}, "structure": {"cell": {"a": 5.048, "b": 5.821, "c": 9.402, "alpha": 99.44, "beta": 97.53, "gamma": 97.27}, "sites": [["Cu", "2i", 0.2177, 0.3502, 0.4957], ["Cu", "2i", 0.2317, 0.3524, 0.9886], ["V", "2i", 0.2117, 0.7628, 0.802], ["V", "2i", 0.3342, 0.8317, 0.2818], ["O", "2i", 0.0558, 0.189, 0.1187], ["O", "2i", 0.0848, 0.6786, 0.1496], ["O", "2i", 0.1141, 0.6198, 0.6221], ["O", "2i", 0.2275, 0.044, 0.3914], ["O", "2i", 0.3995, 0.0427, 0.8083], ["O", "2i", 0.41, 0.5986, 0.8963], ["O", "2i", 0.4534, 0.6354, 0.38]], "relaxed_in": "r²SCAN", "starting_structure": "a measured one from the Crystallography Open Database", "slab": {"atoms": 66, "thickness_A": 27.5, "surface_cell": {"a": 5.05, "b": 5.82, "gamma": 97.3}}}, "ground_state": {"method": "r²SCAN", "program": "dft", "energy_above_hull_meV_per_atom": 6, "magnetic_order": "antiferromagnetic"}, "notes_on_the_results": {"notes": ["Relaxing forms new Cu–O bonds of 1.80 Å in place of severed ones.", "Another cut of this face gives 0.72 J/m².", "The remaining notes are on the crystal's structure and ground state.", "The crystal lies 6 meV per atom above another structure of this formula, a measured one (COD 9009357) in space group C2/c.", "Without a U, the gap in r²SCAN of a compound with moments on an open d shell can be several times too narrow."]}, "run_times": {"this_property": ["The learned potential PET-OMat, first guess at the structure, which DFT may not use (22 atoms): 12 s on 4 vCPUs (AMD EPYC).", "The learned potential PET-OMat, screening and relaxations of candidate slabs, 4 runs: from 2.5 min (at most 96 atoms, 1 face) to 9.6 min (at most 96 atoms, 15 faces) on 16 vCPUs, summing to 20 min.", "r²SCAN relaxation in a fixed cell, 8 runs (spin-polarised, cell with vacuum): from 66 s (44 atoms, 12 k-points, 6 steps) to 4.1 min (110 atoms, 6 k-points, 7 steps) on 16 vCPUs (AMD EPYC), summing to 15 min.", "r²SCAN single point, 15 runs (spin-polarised): from 22 s (22 atoms, 54 k-points) to 2.9 min (110 atoms, 9 k-points, cell with vacuum) on 16 vCPUs (AMD EPYC), summing to 18 min.", "r²SCAN single point with band energies, 5 runs (spin-polarised): from 16 s (22 atoms, 32 k-points, bands at 1 k-point) to 5.6 min (110 atoms, 9 k-points, bands at 17 k-points, cell with vacuum) on 16 vCPUs (AMD EPYC), summing to 18 min.", "HSE06 single point with band energies (22 atoms, 32 k-points, bands at 3 k-points, spin-polarised): 2.0 min on 16 vCPUs (AMD EPYC).", "HSE06 single point, unfinished (66 atoms, 4 k-points, spin-polarised, cell with vacuum): 5.0 h on 16 vCPUs (AMD EPYC).", "HSE06 single point, 3 runs (44 atoms, spin-polarised, cell with vacuum): from 35 min (6 k-points) to 44 min (12 k-points) on 16 vCPUs (AMD EPYC), summing to 2.0 h.", "Together these used 132 vCPU-hours.", "These runs were for 4 cuts of its faces together."]}}